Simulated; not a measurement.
{"formula": "Cu2SiSe3", "space_group": "Cc", "property": "doping limits", "method": {"name": "r²SCAN supercells of the charged native defects, at one k-point, corrected for their size, and set against HSE06's band edges", "program": "VASP 6.6.1, with our DFT code for the band edges and the permittivity, and pydefect 0.10.1 for the correction", "known_error": "Where two crystals' limits differed by 0.75 eV or more, the one with the lower value had reached the higher measured carrier density in 26 of 26 p-type pairs, mostly against three oxides, and 36 of 47 n-type ones, and in wide gaps the limits can be too hopeful by 0.7 eV or more."}, "notes": ["The limits are from vacancies of Cu, Si and Se; interstitial Cu, Si and Se; the antisites Se on Cu, Se on Si, Cu on Se, Si on Cu, Cu on Si and Si on Se. Net charges are in brackets, with any spin. With its electrons paired, each is taken at its usual charges, or, if it has none, at growing charges of both signs, up to one that is too great for it, and beyond 4 only as far as its ions' full charges lead. Unpaired electrons are tried where one of those states has a level for them. A listed state needn't be the defect's stable one anywhere in the gap, and at a high charge may include carriers that the host traps beside it. The supercell has 48 atoms, and its images lie 10.2 Å apart. There, at one mean-value k-point, away from Γ, VASP relaxed 72 defect structures with PBEsol, and then, with r²SCAN, each defect's best at each charge that it held. A relaxation stops, often at its first step in the second functional, once it is predicted to gain under 4 meV more in the first or 8 meV in the second, and that gain is counted. One that runs out of steps may have up to 50 meV left. The size correction (after Kumagai and Oba) uses a static permittivity of 11.2 to 13.8 by axis.", "A limit is the Fermi level at which the first of these native defects costs nothing, and says nothing of whether a dopant dissolves or is shallow.", "The remaining notes are on the crystal's structure and ground state.", "r²SCAN puts Cu's and Ag's filled d levels too high, so such a compound's gap is typically 0.6 to 1.1 eV too narrow, and can close."], "values": {"host_band_gap_eV": 1.4, "p_type_limit_above_valence_band_eV": -0.54, "n_type_limit_below_conduction_band_eV": 0.71, "growth_for_these_limits": "the only one that competing phases leave"}, "structure": {"cell": {"a": 6.676, "b": 11.727, "c": 6.681, "beta": 108.48}, "sites": [["Cu", "4a", 0, 0.0867, 0], ["Cu", "4a", 0.0088, 0.2548, 0.5013], ["Si", "4a", 0.0262, 0.4151, 0.0227], ["Se", "4a", 0.3828, 0.4152, 0.1217], ["Se", "4a", 0.3876, 0.0786, 0.143], ["Se", "4a", 0.3875, 0.2418, 0.6251]], "relaxed_in": "r²SCAN", "starting_structure": "a calculated one from the Materials Project"}, "ground_state": {"method": "r²SCAN", "program": "our DFT code", "energy_above_hull_meV_per_atom": 19, "magnetic_order": "none"}, "notes_on_the_results": {"notes": ["Aligned by the mean electrostatic potential, HSE06's valence-band top lies 0.57 eV below r²SCAN's, and its conduction-band bottom 0.14 eV above r²SCAN's, whose gap is 0.68 eV with the supercell's settings. The chemical potentials are bounded by the crystal's competing phases, calculated in our DFT code with r²SCAN at 0 K. Any lower form of its own formula is ignored. These energies put the crystal 19 meV per atom above its competing phases of other formulas, which is within the functional's error, so it is taken as level with them, which narrows the chemical potentials' range or fixes them.", "p-type limit: −0.54 eV, counted from the valence-band top into the gap, and so inside the band. Only with the Fermi level there would Si on Cu (3+) cost nothing. This is with chemical potentials, counted from the elements at 0 K, of −0.02 eV for Cu, −0.33 eV for Si and −0.62 eV for Se, in equilibrium with solid Cu₄Si from our own calculations, solid Cu₃SiSe₄ from OQMD and solid SiSe₂ (structure by analogy). The limit depends on how stable solid Cu₃SiSe₄ really is, for which only a predicted structure was used.", "In that growth, with the Fermi level at the valence-band top, the formation energies, in the order in which the donors would pin it, are 1.63 eV for Si on Cu (3+), 0.62 eV for interstitial Cu (+), 1.95 eV for Si on Cu (2+, spin 1/2), 2.08 eV for interstitial Si (2+), 2.49 eV for Cu on Se (+), 2.60 eV for Se on Cu (+) and 2.65 eV for interstitial Si (+, spin 1/2). Si on Cu (3+) has 4 Se at 2.33 to 2.43 Å, where Cu had 4 Se at 2.38 to 2.42 Å.", "n-type limit: 0.71 eV, counted from the conduction-band bottom into the gap. With the Fermi level there, the Cu vacancy (−) costs nothing. This is in the same growth. The limit depends on how stable solid Cu₄Si and solid Cu₃SiSe₄ really are, for which only a predicted structure was used.", "In that growth, with the Fermi level at the conduction-band bottom, the formation energies, in the order in which the acceptors would pin it, are −0.71 eV for the Cu vacancy (−), −0.66 eV for Cu on Si (2−, spin 1/2), −0.49 eV for Cu on Si (3−), 0.16 eV for the Si vacancy (3−, spin 1/2), 0.66 eV for the Si vacancy (4−), 0.36 eV for Si on Se (2−), 0.70 eV for the Si vacancy (2−, spin 1), 1.49 eV for Cu on Se (3−), 1.62 eV for the Se vacancy (3−, spin 1/2), 1.24 eV for the Se vacancy (2−), 2.49 eV for Cu on Se (4−, spin 1/2), 1.86 eV for Cu on Se (2−, spin 1/2), 2.27 eV for interstitial Se (2−), 1.32 eV for the Se vacancy (−, spin 1/2), 1.37 eV for Cu on Se (−) and 1.65 eV for the Si vacancy (−, spin 1/2). Where a defect costs more at a greater charge, by these energies it never takes that charge with the Fermi level in the gap. Around the Cu vacancy (−), its 4 nearest Se (at first 2.39 to 2.46 Å away) move about 0.1 Å inwards.", "The Se vacancy (2+), the Se vacancy (+), interstitial Si (4+), interstitial Si (3+), Se on Cu (3+), Se on Cu (2+), Se on Si (2+), Se on Si (+), Cu on Se (3+) and Cu on Se (2+) are left out, since each doesn't hold that charge here, and takes electrons from the valence band or from distant atoms. Whether a defect holds a charge was tested only in PBEsol or r²SCAN, so a state that is left out might be held with the Fermi level between r²SCAN's band edge and HSE06's. The p-type limit lies beyond r²SCAN's own band edge, so such a state could pin the Fermi level sooner. A hole or an electron in a wide orbital that is made of a band's own states is taken to move with that band's edge from r²SCAN to HSE06. The formation energies above include that change, which is 1.14 eV for Cu on Se (+), 0.57 eV for the Si vacancy (2−, spin 1), 1.14 eV for the Si vacancy (−, spin 1/2) and 0.14 eV for Cu on Se (4−, spin 1/2)."]}, "run_times": {"this_property": ["Our DFT code, r²SCAN single point (12 atoms, 36 k-points): 16 s on 4 vCPUs (AMD EPYC).", "Our DFT code, HSE06 single point with band energies (12 atoms, 4×4×4 k-mesh, bands at 1 k-point): 2.0 min on 16 vCPUs (AMD EPYC).", "Our DFT code, r²SCAN single point with band energies (12 atoms, 80 k-points, bands at 4 k-points): 26 s on 4 vCPUs (AMD EPYC).", "Our DFT code, r²SCAN DFPT Γ-point phonons, permittivity and Born charges with their ground state (12 atoms, 180 k-points, 180-point k-mesh for the density and further k-points of its own for the field's response): 3.1 min on 16 vCPUs (AMD EPYC).", "pydefect, finite-size charge corrections, 97 runs: 1 to 3 s each on 4 vCPUs, summing to 3.6 min.", "Its runs, timed or not, include those on the perfect crystal, and any on an element, but not those behind its hull of competing phases."]}}